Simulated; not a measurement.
{"formula": "KIn2PaCl8", "space_group": "P2/m", "property": "spin–orbit splittings at the band edges", "method": {"name": "r²SCAN with spin–orbit coupling", "program": "dft", "known_error": "In our tests on 11 semiconductors with no atom heavier than tellurium, r²SCAN's split-off energies were typically 5% under the measured ones (in Carrier and Wei, arXiv:cond-mat/0403409), while its gaps are usually too narrow, and its spin splittings have had only one test against measurement (Sakano et al., arXiv:1205.3005)."}, "notes": ["The bands, and so the gap, were made self-consistent with spin–orbit coupling, with no atom moved.", "The crystal has an inversion, which with time reversal keeps every level twofold, so no band's spins are split.", "Coordinates of k are in the reciprocal axes of the conventional cell.", "The remaining notes are on the crystal's structure and ground state.", "Few compounds of Pa have been made, so a missing competing phase is likelier than usual.", "Where empty 5f levels set the gap, that in r²SCAN+rVV10 can be far narrower than a hybrid functional's, and we haven't tested it against measurement.", "With spin–orbit coupling a gap in r²SCAN+rVV10 is usually too narrow, so it needn't be nearer the real one than the gap without."], "caution": "The crystal's structure or ground state is in some doubt; see the notes after the results.", "structure": {"cell": {"a": 5.894, "b": 9.19, "c": 7.512, "beta": 104.49}, "sites": [["K", "1a", 0, 0, 0], ["In", "2l", 0.5, 0.2265, 0.5], ["Pa", "1b", 0, 0.5, 0], ["Cl", "2m", 0.5014, 0, 0.2534], ["Cl", "2n", 0.4165, 0.5, 0.1946], ["Cl", "4o", 0.0665, 0.2965, 0.7815]], "relaxed_in": "r²SCAN+rVV10", "starting_structure": "a calculated one from the Alexandria database"}, "values": {"r²SCAN_gap_without_the_coupling_eV": 0.86, "r²SCAN_gap_with_the_coupling_eV": 0.72, "valence_top_at": "near k = (0.29, 0, −0.38)", "conduction_bottom_at": "zone-boundary point k = (0, 0.5, 0.5)", "valence_spin_splitting_meV": 0, "valence_spin_splitting_coefficient_α_eV_Å": 0, "conduction_spin_splitting_meV": 0, "conduction_spin_splitting_coefficient_α_eV_Å": 0}, "ground_state": {"method": "r²SCAN+rVV10", "program": "dft", "energy_above_hull_meV_per_atom": 82, "magnetic_order": "none"}, "notes_on_the_results": {"notes": ["Without the coupling, the conduction edge at the zone-boundary point k = (0.5, 0, −0.5) has three levels within 282 meV. With it, the second pair of levels there lies 352 meV higher than the first, and the third 455 meV higher. The closest fit to one threefold level has a split-off energy of 307 meV. That doesn't count as a value, since they may be unrelated f levels of Pa.", "Without the coupling, the valence edge isn't a threefold level that lies clear of the other bands, so it gets no split-off energy.", "The remaining notes are on the crystal's structure and ground state.", "The crystal's relaxation moved far from the starting structure.", "The crystal's strongest bonds, judged by their lengths, formed layers before its relaxation, and now form a three-dimensional network."]}, "run_times": {"this_property": ["r²SCAN single point, 2 runs (12 atoms): 14 s (24 k-points) and 34 s (96 k-points) on 4 vCPUs (Intel Xeon).", "r²SCAN single point with band energies, 2 runs (12 atoms, 60 k-points): 11 s (bands at 32 k-points) and 16 s (bands at 129 k-points) on 16 vCPUs (Intel Xeon).", "r²SCAN+SOC single point with band energies (12 atoms, 40 k-points, with a search for the band edges over many further k-points): 27 s on 16 vCPUs (Intel Xeon).", "Together these used 18 vCPU-minutes."]}}